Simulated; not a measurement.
{"formula": "La2Y2CSb2", "space_group": "I4/mmm", "property": "electric field gradients and quadrupole couplings", "method": {"name": "r²SCAN+rVV10", "program": "dft", "known_error": "In our tests on 74 crystals, none a known magnet or with a U, 83 quadrupole couplings lay typically 10% from the measured ones, but small ones can be far off, and in four salts with nearly degenerate d orbitals Fe's Mössbauer splittings were mostly 1.6 to 3 times too large."}, "notes": ["The gradients are for atoms at rest. Vzz is the tensor's principal value of largest size. A coupling is the size of eQVzz/h, for the isotope's tabulated quadrupole moment Q (Stone, IAEA, INDC(NDS)-0833, 2021).", "Spin–orbit coupling is left out, which can move the gradients at and beside Sb. In our tests it moved some heavy elements' by next to nothing, and Bi's in Bi₂Se₃ by over half.", "The gradients are those of the magnetic state, whose order, uneven filling of the orbitals or slight distortion can give a site a gradient or an asymmetry that the structure's symmetry forbids. Where it makes a site's atoms differ, the largest is given. An NQR line leaves out the hyperfine field of that order, which would split it."], "caution": "Some of these results are doubtful; see the notes after them.", "values": {"sites": {"La": {"Vzz_1e21_V_per_m2": -13.3, "asymmetry": 0.0, "isotope": "139La", "quadrupole_coupling_size_MHz": 66.1, "highest_NQR_line_MHz": 14.2}, "Y": {"Vzz_1e21_V_per_m2": -24.8, "asymmetry": 0.07}, "C": {"Vzz_1e21_V_per_m2": 0.77, "asymmetry": 0.0}, "Sb": {"Vzz_1e21_V_per_m2": -2.2, "asymmetry": 0.0, "Vzz_axis": "along c (towards a neighbouring La)", "isotope": "121Sb", "quadrupole_coupling_size_MHz": 28.9, "highest_NQR_line_MHz": 8.68}}}, "structure": {"cell": {"a": 4.819, "c": 16.535}, "sites": [["La", "4e", 0, 0, 0.1634], ["Y", "4c", 0, 0.5, 0], ["C", "2a", 0, 0, 0], ["Sb", "4e", 0, 0, 0.3661]], "relaxed_in": "r²SCAN+rVV10", "starting_structure": "a calculated one from the Alexandria database"}, "ground_state": {"method": "r²SCAN+rVV10", "program": "dft", "energy_above_hull_meV_per_atom": 0, "magnetic_order": "ferromagnetic", "kind_of_order_is_decided_in_this_method": false}, "notes_on_the_results": {"notes": ["By Löwdin's projections, Sb's p orbital along the axis of Vzz holds 1.32 electrons, and the two across it 1.29 each on average. These counts move charge from anions to cations, so they compare only between sites with like neighbours, and to about 0.03 electron. In our tests an imbalance of under 0.2 electron followed the gradient poorly.", "At La, Y and C, a coarser mesh of k-points may change the gradient by up to a quarter, or by 0.04 × 10²¹ V/m² where it is small.", "The remaining notes are on the crystal's structure and ground state.", "The magnetic order is undecided, since the lowest states are too close to rank with confidence. DFT often gives a metal weak moments that the real one lacks, so this one's may not be real."]}, "run_times": {"this_property": ["r²SCAN+rVV10 single point with electric field gradients, 2 runs (7 atoms, spin-polarised): 33 s (1,125 k-points) and 65 s (2,304 k-points) on 16 vCPUs (AMD EPYC).", "r²SCAN+rVV10 single point (7 atoms, 512 k-points, spin-polarised): 32 s on 16 vCPUs (AMD EPYC).", "Together these used 35 vCPU-minutes."]}}